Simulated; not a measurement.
{"title": "On α-AlF₃(01-12) at its fivefold site, one Al atom takes 2 N₂H₄", "sort": "ligand addition", "process": "A model of a step in thermal atomic layer etching. Materials and reagents are varied systematically, so this pair needn't be a known or workable etch.", "surface": "α-AlF₃(01-12) at its fivefold site. The reacting atom is one of the top Al atoms, chosen for its low coordination. It starts with 5 F as neighbours, of which no F is terminal.", "notation": "Each energy is that of its equation's right side less the left, so it's negative where energy is released. What isn't in square brackets is a gas.", "series": [{"series": "On fluorides and fluorinated surfaces, a metal atom takes 2 N₂H₄", "what_changes": "the surface", "here": "α-AlF₃(01-12) at its fivefold site"}, {"series": "On surfaces of AlF₃, a metal atom takes 2 N₂H₄", "what_changes": "the face or the site", "here": "α-AlF₃(01-12) at its fivefold site"}, {"series": "On α-AlF₃(01-12) at its fivefold site, one Al atom takes 2 of a neutral base", "what_changes": "the ligand", "here": "N₂H₄"}, {"series": "On α-AlF₃(01-12) at its fivefold site, one Al atom takes one N₂H₄ after another", "what_changes": "their number", "here": 2}], "method": {"slab": "The slab was cut from the crystal, at r²SCAN+rVV10's lattice, as a stoichiometric and nonpolar one whose ending the learned potential PET-MAD chose. Both its sides were relaxed in r²SCAN+rVV10 before its lowest atoms were held. For this record DFT relaxed all but the 56 held atoms of the slab's 192 (Al₄₈F₁₄₄), in a periodic cell of 13.87 by 13.87 Å at 88° (1.92 nm²) that is 30 Å high.", "dft": "Plane-wave PAW DFT in our DFT code, with a cutoff of 570 eV (around which the plane waves fade out), the Γ point alone, Gaussian smearing of 0.02 eV and a dipole correction. Each gas is one molecule in a box, at the same cutoff. Structures were converged on r²SCAN+rVV10's own forces, to 0.03 eV/Å unless a doubt says otherwise, by our optimiser, in which a learned potential only chooses the next point. Each energy is then a single point with a search for lower electronic states, magnetic ones included. The values in HSE06-D3(BJ), rev-vdW-DF2, RPBE and ωB97M-V are such single points on r²SCAN+rVV10's structures, and not those methods' own minima or saddles. RPBE has no dispersion term, so can put a state that dispersion binds, as it does a large adsorbed molecule, far too high.", "search": "Each changed surface was searched with the potential PET-MAD-S 1.6, learned from r²SCAN without spin, with D3(BJ) added, in 144 to 576 relaxations from random starts, short hot dynamics, ligands placed anew and hops of anions. Only forms in which every ligand is whole and bonded to the reacting atom, and no other metal atom has moved by over 1.6 Å, were counted. Those counts include a deeper search, from new starts and with more moves of anions, for the surface with 2 N₂H₄ on its Al atom and the surface without its Al atom and 3 F. The vacancy was also searched without the limit on moves. More starts were then made from these states' forms and their relatives' (with other ligands, or more or fewer, on this slab or a like one), and most were first relaxed and ranked with a second learned potential. Such a start led DFT to the given form of [the surface with 1 N₂H₄ on its Al atom] and [the surface without its Al atom and 3 F, with its other metal atoms free to change sites]. This record's counts and times leave out that ranking, and the starts that weren't kept. Molecules' shapes and spins were searched with the learned potential OrbMol-v2. DFT relaxed the lowest one or few of each, and its own lowest is given. A lower form may exist.", "crystal": "The bulk crystal is AlF₃ in the space group R-3c, relaxed in r²SCAN+rVV10, with a 5×5×5 mesh of k-points."}, "known_errors": ["This sort of step hasn't been checked against measurements on surfaces.", "A search with twice the effort and another seed led DFT to a form of one of the changed surfaces over 0.1 eV lower in 11 of 46 repeated cases (by up to 1.33 eV). Those repeats were made without any deeper search. On halides, slabs with 1.5 to 2.1 times the atoms changed 12 cases' energies by 0.076 eV on average (2.1% of their mean size), and by at most 0.22. VASP, on the same structures and where it found the same total moments, changed 26 cases' energies by 0.035 eV on average (1.3% of their mean size), and by at most 0.18. A finer k-mesh changed 24 cases' energies by 0.007 eV on average (0.2% of their mean size), and by at most 0.08.", "With two or more ligands on the atom, one search alone can miss a far lower form. ", "Molecules and crystals passed our check of the changes between like cases, against measured or tabulated enthalpies, which include the vibrations that these energies lack. r²SCAN+rVV10's mean errors, with their shares of the enthalpies' mean size, were 0.17 eV (5%) for 19 sublimations of halides, 0.10 eV (9%) for 13 gaseous dimers and adducts, 0.31 eV (33%) for 9 gas reactions that each exchange two to four F for Cl (half of it from InF₃ alone) and 0.33 eV (35%) for 4 reactions that form gaseous acetylacetonates. In the first two groups its values mostly lie above the enthalpies. On r²SCAN+rVV10's structures the four shares were 4, 8, 50 and 52% in HSE06-D3(BJ); 11, 10, 39 and 46% in rev-vdW-DF2; 43, 42, 41 and 53% in RPBE; 4, 5, 35 and 24% in ωB97M-V.", "Energies are electronic ones, extrapolated to no smearing, with no zero-point, thermal or entropy terms and no spin–orbit coupling. They hold for this slab and coverage, and the slab's size wasn't varied for this case.", "These are differences between minima. No barrier was calculated, nor any decomposition of the ligands, and each gas is the one written molecule, though some would condense or form larger ones."], "values": [{"quantity": "energy to take up the last ligand", "definition": "[the surface with 1 N₂H₄ on its Al atom] + N₂H₄ → [the surface with 2 N₂H₄ on its Al atom]", "eV": {"r²SCAN+rVV10": -0.81, "HSE06-D3(BJ)": -0.62, "rev-vdW-DF2": -0.54, "ωB97M-V": -0.71}}, {"quantity": "energy for the atom to leave with its ligands", "definition": "[the surface with 2 N₂H₄ on its Al atom] → [the surface without its Al atom and 3 F] + AlF₃(N₂H₄)₂", "eV": {"r²SCAN+rVV10": 6.18, "HSE06-D3(BJ)": 5.49, "rev-vdW-DF2": 5.05, "RPBE": 1.99, "ωB97M-V": 5.93}, "agreement": "The 4 methods with dispersion agree on the sign, and span 1.13 eV, or 18% of r²SCAN+rVV10's value. RPBE, without dispersion, has the same sign as r²SCAN+rVV10."}, {"quantity": "energy for the atom to leave as its plain halide", "definition": "[the starting surface] → [the surface without its Al atom and 3 F] + AlF₃", "eV": {"r²SCAN+rVV10": 5.7, "HSE06-D3(BJ)": 5.23, "rev-vdW-DF2": 4.76, "RPBE": 3.24, "ωB97M-V": 5.46}, "agreement": "The 4 methods with dispersion agree on the sign, and span 0.94 eV, or 16% of r²SCAN+rVV10's value. RPBE, without dispersion, has the same sign as r²SCAN+rVV10."}, {"quantity": "energy of the whole removal from this site", "definition": "[the starting surface] + 2 N₂H₄ → [the surface without its Al atom and 3 F] + AlF₃(N₂H₄)₂", "eV": {"r²SCAN+rVV10": 2.66, "HSE06-D3(BJ)": 2.42, "rev-vdW-DF2": 2.07, "RPBE": 1.12, "ωB97M-V": 2.61}, "agreement": "The 4 methods with dispersion agree on the sign, and span 0.59 eV, or 22% of r²SCAN+rVV10's value. RPBE, without dispersion, has the same sign as r²SCAN+rVV10."}, {"quantity": "energy of the vacancy's healing", "definition": "[the surface without its Al atom and 3 F] → [the surface without its Al atom and 3 F, with its other metal atoms free to change sites]", "eV": {"r²SCAN+rVV10": -0.71, "HSE06-D3(BJ)": -0.54, "rev-vdW-DF2": -0.72, "RPBE": -0.78, "ωB97M-V": -0.74}, "agreement": "The 4 methods with dispersion agree on the sign, and span 0.20 eV, or 28% of r²SCAN+rVV10's value. RPBE, without dispersion, has the same sign as r²SCAN+rVV10."}, {"quantity": "energy of the whole removal from the bulk crystal", "definition": "[one Al atom's share of the bulk crystal] + 2 N₂H₄ → AlF₃(N₂H₄)₂", "eV": {"r²SCAN+rVV10": 0.4, "HSE06-D3(BJ)": 0.32, "rev-vdW-DF2": 0.14, "RPBE": -0.3, "ωB97M-V": 0.41}, "agreement": "The 4 methods with dispersion agree on the sign, and span 0.27 eV, or 67% of r²SCAN+rVV10's value. RPBE, without dispersion, has the opposite sign to r²SCAN+rVV10."}], "notes": ["With 1 N₂H₄, 1 of the surface's own F has gone to a new site, and that state's energy includes this, on which the methods can differ much.", "In the search for the surface with 2 N₂H₄ on its Al atom, the learned potential met a form 1.87 eV below its own lowest, in which a ligand was no longer bonded to the reacting atom, and which DFT didn't calculate. That form was passed over, so the state may be metastable.", "With 2 N₂H₄, 1 of the surface's own F has gone to a new site, and that state's energy includes this, on which the methods can differ much.", "The energies of leaving and removal are to the vacancy at the atom's own site. Adding the energy of healing gives them once its neighbours have moved."], "states": {"about": "All of these are r²SCAN+rVV10's, unless a key names another method. An atom's number is its place in the cell, and a bonded neighbour is any atom within about 1.3 times the sum of the covalent radii. A slab's gap and edges are those of the whole thin slab at its k-points, surface states and underside included, so they aren't the material's own. Where a molecule has no bound empty level, its LUMO is a state of its box. The dipole is the whole cell's, and is positive where its positive end is on top. Numbers differ from state to state. Positions are those of the reacting atom, its ligands and their bonded neighbours, or of the atoms around a vacancy, with the vacuum along +z.", "each": [{"state": "the starting surface", "formula": "Al₄₈F₁₄₄", "bonded_neighbours_Å": {"Al16": "F102 1.73, F103 1.75, F101 1.76, F100 1.76, F104 1.76"}, "bonds_that_tie_it_to_the_surface_Å": {"Al16": [1.73, 1.75, 1.76, 1.76, 1.76]}, "bader_charges_e": {"Al16": 2.66}, "gap_eV": {"r²SCAN+rVV10": 6.76, "HSE06-D3(BJ)": 8.2}, "band_edges_from_the_vacuum_eV": {"r²SCAN+rVV10": {"highest_filled": -10.18, "lowest_empty": -3.42}, "HSE06-D3(BJ)": {"highest_filled": -11.37, "lowest_empty": -3.17}}, "dipole_e_Å": 0.0, "positions_Å": "Al16 10.92 3.88 14.53; F100 12.66 4.09 14.42; F101 10.80 5.52 15.13; F102 10.51 4.20 12.88; F103 9.29 3.56 15.10; F104 11.20 2.14 14.41"}, {"state": "the surface with 1 N₂H₄ on its Al atom", "formula": "Al₄₈N₂H₄F₁₄₄", "other_starts_relaxed_by_dft_lie_higher_by_eV": [0.13, 0.13, 0.18], "bonded_neighbours_Å": {"Al16": "F103 1.77, F102 1.78, F100 1.78, F101 1.79, F104 1.83, N193 2.11"}, "bonds_that_tie_it_to_the_surface_Å": {"Al16": [1.77, 1.78, 1.78, 1.79, 1.83]}, "ligands'_bonds_to_metal_atoms_Å": ["N₂H₄: N193–Al16 2.11, N194–Al18 2.08"], "rise_from_its_starting_place_Å": 0.07, "bader_charges_e": {"Al16": 2.64, "N193": -0.85, "sum over the ligands": 0.09}, "gap_eV": {"r²SCAN+rVV10": 6.59, "HSE06-D3(BJ)": 7.97}, "dipole_e_Å": 1.05}, {"state": "the surface with 2 N₂H₄ on its Al atom", "formula": "Al₄₈N₄H₈F₁₄₄", "other_starts_relaxed_by_dft_lie_higher_by_eV": [1.78, 1.78], "bonded_neighbours_Å": {"Al16": "F104 1.78, F103 1.79, F100 1.79, F102 1.84, N193 2.02, N199 2.02"}, "bonds_that_tie_it_to_the_surface_Å": {"Al16": [1.78, 1.79, 1.79, 1.84]}, "ligands'_bonds_to_metal_atoms_Å": ["N₂H₄: N193–Al16 2.02", "N₂H₄: N199–Al16 2.02, N200–Al15 1.97"], "rise_from_its_starting_place_Å": 0.25, "bader_charges_e": {"Al16": 2.62, "N193": -0.98, "N199": -0.9, "sum over the ligands": 0.08}, "gap_eV": {"r²SCAN+rVV10": 5.89, "HSE06-D3(BJ)": 7.0}, "band_edges_from_the_vacuum_eV": {"r²SCAN+rVV10": {"highest_filled": -8.08, "lowest_empty": -2.19}, "HSE06-D3(BJ)": {"highest_filled": -8.95, "lowest_empty": -1.95}}, "dipole_e_Å": 1.36, "positions_Å": "Al15 11.27 7.83 14.69; Al16 11.00 3.65 14.78; F100 12.68 4.20 14.47; F102 10.64 4.11 13.04; F103 9.26 3.23 14.87; F104 11.34 1.95 14.34; N193 11.44 3.21 16.69; N194 10.59 3.85 17.69; H195 12.40 3.52 16.88; H196 11.39 2.19 16.80; H197 10.86 3.48 18.60; H198 9.64 3.52 17.53; N199 10.22 5.38 15.47; N200 10.80 6.53 16.10; H201 9.47 5.07 16.10; H202 9.72 5.73 14.66; H203 11.53 6.21 16.73; H204 10.03 6.94 16.66"}, {"state": "N₂H₄", "formula": "N₂H₄", "other_starts_relaxed_by_dft_lie_higher_by_eV": [0.12], "bader_charges_e": {"N1": -0.69}}, {"state": "the surface without its Al atom and 3 F", "formula": "Al₄₇F₁₄₁", "other_starts_relaxed_by_dft_lie_higher_by_eV": [0.11, 0.18, 0.31], "bonded_neighbours_Å": {"F100": "Al14 1.70", "F101": "Al17 1.64", "Al35": "F176 1.64, F146 1.74, F91 1.78, F103 1.85, F141 1.87", "Al15": "F174 1.64, F98 1.77, F97 1.80, F99 1.82, F137 1.84", "Al17": "F101 1.64, F60 1.76, F114 1.81, F64 1.83, F102 1.83", "Al44": "F179 1.64, F171 1.72, F166 1.77, F167 1.85, F172 1.88", "F99": "Al43 1.78, Al15 1.82", "Al43": "F170 1.73, F168 1.75, F172 1.76, F169 1.77, F99 1.78"}, "gap_eV": {"r²SCAN+rVV10": 6.02, "HSE06-D3(BJ)": 7.42}, "dipole_e_Å": 0.46, "positions_Å": "Al15 11.12 7.30 14.75; Al17 10.87 0.34 14.80; Al35 7.53 3.87 14.70; Al43 14.56 7.33 14.50; Al44 14.53 3.80 14.86; F99 12.89 7.02 15.03; F100 10.51 4.28 12.85; F101 11.01 1.89 15.33"}, {"state": "AlF₃(N₂H₄)₂", "formula": "AlN₄H₈F₃", "bonded_neighbours_Å": {"Al1": "F4 1.69, F3 1.69, F2 1.70, N5 2.03, N11 2.06"}, "bader_charges_e": {"Al1": 2.6, "F2": -0.89, "F3": -0.89, "F4": -0.89, "N5": -0.84, "N11": -0.83}, "homo_lumo_gap_eV": {"r²SCAN+rVV10": 5.85, "HSE06-D3(BJ)": 6.43}, "positions_Å": "Al1 8.06 10.10 8.36; F2 8.03 9.86 6.67; F3 6.67 10.59 9.19; F4 9.51 9.86 9.19; N5 8.60 12.03 8.04; N6 9.88 12.17 7.32; H7 8.70 12.56 8.90; H8 7.92 12.56 7.49; H9 10.51 11.59 7.88; H10 9.73 11.62 6.48; N11 7.49 8.14 8.64; N12 7.96 7.23 7.63; H13 6.47 8.15 8.73; H14 7.87 7.83 9.53; H15 7.96 7.76 6.76; H16 7.30 6.46 7.53"}, {"state": "AlF₃", "formula": "AlF₃", "bonded_neighbours_Å": {"Al1": "F4 1.63, F3 1.63, F2 1.63"}, "bader_charges_e": {"Al1": 2.6, "F4": -0.87}}, {"state": "the surface without its Al atom and 3 F, with its other metal atoms free to change sites", "formula": "Al₄₇F₁₄₁", "other_starts_relaxed_by_dft_lie_higher_by_eV": [0.34, 0.46, 0.76, 0.89], "bonded_neighbours_Å": {"Al44": "F101 1.77, F100 1.78, F99 1.81, F91 1.90, F102 1.93, F142 1.97", "F102": "Al17 1.89, Al44 1.93", "F99": "Al44 1.81, Al15 1.90", "F100": "Al44 1.78, Al14 1.80", "F101": "Al44 1.77, Al35 1.84", "Al35": "F177 1.63, F175 1.81, F104 1.82, F178 1.83, F101 1.84", "Al16": "F136 1.76, F149 1.78, F105 1.80, F178 1.82, F104 1.82, F103 1.83", "Al33": "F171 1.63, F148 1.77, F147 1.80, F172 1.81, F166 1.89"}, "gap_eV": {"r²SCAN+rVV10": 6.68, "HSE06-D3(BJ)": 8.1}, "dipole_e_Å": 0.27}]}, "run_times": ["r²SCAN+rVV10 relaxation in our DFT code, with the learned potential PET-MAD choosing the steps, 17 runs (188 to 204 atoms): 57 to 564 s each on 16 vCPUs (AMD EPYC, AMD EPYC 9755, Intel Xeon, Intel Xeon 6975P-C).", "r²SCAN+rVV10 single point in our DFT code, with a search for lower electronic states, 17 runs (188 to 204 atoms): 75 to 314 s each on 16 vCPUs (AMD EPYC, AMD EPYC 9755, Intel Xeon, Intel Xeon 6975P-C).", "search for low forms with the learned potential PET-MAD and D3(BJ), 5 runs (188 to 204 atoms): 3,185 to 9,813 s each on 16 vCPUs (AMD EPYC).", "search for low forms with the learned potential PET-MAD and D3(BJ), 3 runs (188 to 192 atoms): 2,976 to 3,801 s each on 32 vCPUs (AMD EPYC).", "rev-vdW-DF2 single point in our DFT code, with a search for lower electronic states, 5 runs (188 to 204 atoms): 57 to 162 s each on 16 vCPUs (AMD EPYC, AMD EPYC 9755).", "RPBE single point in our DFT code, with a search for lower electronic states, 5 runs (188 to 204 atoms): 40 to 115 s each on 16 vCPUs (AMD EPYC, AMD EPYC 9755).", "HSE06-D3(BJ) single point in our DFT code, with a search for lower electronic states, 2 runs (188 to 192 atoms): 16 to 24 s each on one H200.", "ωB97M-V single point in our DFT code, with a search for lower electronic states, 2 runs (188 to 192 atoms): 45 to 52 s each on one H200.", "HSE06-D3(BJ) single point in our DFT code, with a search for lower electronic states, 3 runs (188 to 204 atoms): 20 to 30 s each on one H100.", "ωB97M-V single point in our DFT code, with a search for lower electronic states, 3 runs (188 to 204 atoms): 46 to 51 s each on one H100.", "search for a molecule's low forms with the learned potential OrbMol-v2, 3 runs (4 to 16 atoms): 19 to 56 s each on 8 vCPUs (AMD EPYC, Intel Xeon).", "r²SCAN+rVV10 relaxation of a molecule in our DFT code, with the learned potential OrbMol-v2 choosing the steps, 4 runs (4 to 16 atoms): 13 to 45 s each on 16 vCPUs (AMD EPYC).", "r²SCAN+rVV10 single point of a molecule in our DFT code, with a search for lower electronic states, 4 runs (4 to 16 atoms): 27 to 52 s each on 8 vCPUs (AMD EPYC).", "rev-vdW-DF2 single point of a molecule in our DFT code, with a search for lower electronic states, 3 runs (4 to 16 atoms): 18 to 68 s each on 8 vCPUs (AMD EPYC, Intel Xeon).", "RPBE single point of a molecule in our DFT code, with a search for lower electronic states, 3 runs (4 to 16 atoms): 10 to 28 s each on 8 vCPUs (AMD EPYC).", "HSE06-D3(BJ) single point of a molecule in our DFT code, with a search for lower electronic states, 2 runs (4 to 6 atoms): 20 to 21 s each on 8 vCPUs (AMD EPYC).", "ωB97M-V single point of a molecule in our DFT code, with a search for lower electronic states, 2 runs (4 to 6 atoms): 63 to 74 s each on 8 vCPUs (AMD EPYC).", "HSE06-D3(BJ) single point of a molecule in our DFT code, with a search for lower electronic states (16 atoms): 10 s on one H100.", "ωB97M-V single point of a molecule in our DFT code, with a search for lower electronic states (16 atoms): 17 s on one H100.", "r²SCAN+rVV10 single point of the bulk crystal in our DFT code, with a search for lower electronic states (8 atoms): 4 s on 16 vCPUs (AMD EPYC).", "rev-vdW-DF2 single point of the bulk crystal in our DFT code, with a search for lower electronic states (8 atoms): 4 s on 16 vCPUs (AMD EPYC).", "RPBE single point of the bulk crystal in our DFT code, with a search for lower electronic states (8 atoms): 3 s on 16 vCPUs (AMD EPYC).", "HSE06-D3(BJ) single point of the bulk crystal in our DFT code, with a search for lower electronic states (8 atoms): 42 s on 16 vCPUs (AMD EPYC).", "ωB97M-V single point of the bulk crystal in our DFT code, with a search for lower electronic states (8 atoms): 23 s on one H200."]}